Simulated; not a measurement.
{"formula": "In2SnBi", "space_group": "Pmmn", "property": "plasma frequency and Fermi velocity", "method": {"name": "r²SCAN+rVV10", "program": "The DFT code and BoltzTraP2 26.3.1", "known_error": "In our tests on 28 metals, its plasma frequencies missed the measured ones by 13% in the median and were mostly too high, most of all in the magnets Fe and FeSn, at 1.7 and 2.6 times the measured."}, "notes": ["BoltzTraP2 interpolated the bands from 1887 irreducible k-points. The sums over the Fermi surface are at 300 K, without spin–orbit coupling. The plasma frequency is Drude's, unscreened. All electrons are taken to have one mean free path λ, which isn't calculated. Correlations that make electrons heavier are left out."], "values": {"plasma_frequency_eV": 7.14, "rms_fermi_velocity_1e5_m_per_s": 11.6, "resistivity_times_mean_free_path_1e-16_ohm_m2": 11.8, "lowest_plasma_frequency_eV": 5.92, "highest_plasma_frequency_eV": 8.25, "resistivity_times_mean_free_path_along_best_axis_1e-16_ohm_m2": 9.14, "resistivity_times_mean_free_path_along_worst_axis_1e-16_ohm_m2": 16.6}, "structure": {"origin_choice": 2, "cell": {"a": 5.574, "b": 6.093, "c": 6.571}, "sites": [["In", "2a", 0.25, 0.25, 0.1351], ["In", "2b", 0.25, 0.75, 0.6201], ["Sn", "2a", 0.25, 0.25, 0.6173], ["Bi", "2b", 0.25, 0.75, 0.1149]], "relaxed_in": "r²SCAN+rVV10", "starting_structure": "a calculated one from the Alexandria database"}, "ground_state": {"method": "r²SCAN+rVV10", "program": "dft", "energy_above_hull_meV_per_atom": 33, "magnetic_order": "none"}, "notes_on_the_results": {"notes": ["The plasma frequency is 8.25 eV along b, 7.06 along a and 5.92 along c, with a root mean square of 7.14. On their own k-mesh, these sums have 0.41 states per eV and atom at the Fermi level.", "The resistivity times λ is 9.14 × 10⁻¹⁶ Ω m² along b, 11.7 along a and 16.6 along c, with a harmonic mean of 11.8.", "The remaining notes are on the crystal's structure and ground state.", "The crystal's relaxation began in space group P2_1/m with 8 atoms in the primitive cell, and ended within 0.03 Å of the higher symmetry of space group Pmmn."]}, "run_times": {"this_property": ["r²SCAN+rVV10 single point with band energies, 7 runs (8 atoms, 200 k-points): from 10 s (bands at 102 k-points) to 39 s (bands at 1,887 k-points) on 16 vCPUs (AMD EPYC), summing to 2.2 min.", "BoltzTraP2, band interpolation and Boltzmann transport, 4 runs (8 atoms): from 17 s (9 bands, 257 irreducible k-points) to 40 s (10 bands, 1,887 irreducible k-points) on 4 vCPUs (AMD EPYC), summing to 97 s.", "Together these used 42 vCPU-minutes."]}}